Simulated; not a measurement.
{"formula": "CuInW2O8", "space_group": "C2/c", "property": "relaxed structure and formation energy", "method": {"name": "r²SCAN", "program": "our DFT code", "known_error": "On oxides and halides in our tests, it missed measured formation enthalpies by 0.07 eV per atom and volumes by 1% on average. Its competing phases and elements may have used any of our builds. Put on one zero, their energies agreed within 0.13 meV per atom in nine of ten, but about one magnetic run in fifty ended in another state."}, "notes": ["A learned potential took the relaxation's first steps, and DFT finished it. No distortion of lower symmetry was looked for, except any that an order of spins or orbitals brings, so the crystal may be unstable against one.", "The values with spin–orbit coupling rest on a further run, with no atom moved. All the others leave it out. In our tests on six compounds, our DFT code and VASP differed by 0.01 eV per atom on average in the coupling's effect on the formation energy.", "The hull is built from a list of measured and predicted phases of these elements, in the same method. Most of those were relaxed by a learned potential and then loosely by DFT, which in a few left the potential's cell as it was.", "In our tests the cohesive energies of 22 transition metals missed by 0.4 eV per atom on average, and a compound carries its elements' errors in proportion.", "A label such as O1 counts that element's sites, in the structure's order.", "The formation energy is relative to fcc Cu, tetragonal In, bcc W and O₂ molecules.", "Our list of phases has no other structure of this formula, so none was compared.", "r²SCAN binds monovalent Cu in oxides too weakly against divalent Cu and the metal, by about 0.1 eV for each Cu atom in our test against measurement. So it makes Cu₂O unstable against CuO and Cu, though the real one is stable.", "r²SCAN puts Cu's and Ag's filled d levels too high, so such a compound's gap is typically 0.8 to 1.5 eV too narrow, and can close."], "values": {"formation_energy_eV_per_atom": -2.0, "energy_above_hull_meV_per_atom": 0, "cohesive_energy_eV_per_atom": 5.75, "band_gap_eV": 0.82, "gap_is_direct": false, "least_direct_gap_eV": 0.87, "density_g_per_cm3": 8.06, "volume_Å3_per_atom": 11.57, "magnetic_order": "none", "formation_energy_with_spin_orbit_eV_per_atom": -1.99, "band_gap_with_spin_orbit_eV": 0.81, "least_direct_gap_with_spin_orbit_eV": 0.84, "dimensions_of_bonding": 3, "is_polar": false, "nearest_neighbours_Å": {"W–O": 1.8, "Cu–O": 2.07, "In–O": 2.12}, "neighbours": {"Cu": "6 O (2 at 2.07, 2 at 2.09 and 2 at 2.39 Å) [CuO₆ octahedron, uneven bonds, angles 75 to 108°]", "In": "6 O (2 at 2.12, 2 at 2.13 and 2 at 2.24 Å) [InO₆ octahedron, angles 77 to 106°]", "W": "6 O at 1.80 to 2.17 Å [WO₆ octahedron, uneven bonds, angles 74 to 102°]", "O1": "1 W at 1.80 Å, 1 Cu at 2.07 Å and 1 In at 2.24 Å", "O2": "1 W at 1.80 Å, 1 In at 2.13 Å (W–O–In 131°) and 1 Cu at 2.39 Å", "O3": "2 W at 1.95 and 2.17 Å and 1 In at 2.12 Å", "O4": "2 W at 1.88 and 2.09 Å and 1 Cu at 2.09 Å"}, "shortest_distances_of_other_pairs_Å": {"W–W": 3.23, "Cu–In": 3.27, "Cu–W": 3.43, "In–W": 3.58}, "lowest_mixture_of_other_formulas": [{"formula": "WO3", "space_group": "Pbcn", "share_of_atoms": 0.5, "formation_energy_eV_per_atom": -2.313, "structure_is_from": "the Materials Project"}, {"formula": "In2WO6", "space_group": "Pbcn", "share_of_atoms": 0.375, "formation_energy_eV_per_atom": -2.057, "structure_is_by_analogy": true}, {"formula": "CuO", "space_group": "C2/c", "share_of_atoms": 0.083, "formation_energy_eV_per_atom": -0.771, "structure_is_from": "the Materials Project"}, {"formula": "Cu", "share_of_atoms": 0.042}], "energy_above_that_mixture_meV_per_atom": -8}, "measured": ["Measured at an unlisted temperature: a = 9.658 Å, b = 11.650 Å, c = 4.986 Å and β = 91.17° (Müller-Buschbaum and Szillat, Zeitschrift für anorganische und allgemeine Chemie, 1994; COD 2002698). The relaxed volume is 1.0% smaller. In the measured cell, the relaxed fractional coordinates put every atom within 0.10 Å of its measured place.", "Measured: volume 11.68 Å³/atom (diffraction)."], "structure": {"cell": {"a": 9.583, "b": 11.667, "c": 4.97, "beta": 91.46}, "sites": [["Cu", "4e", 0, 0.1554, 0.25], ["In", "4e", 0, 0.6619, 0.25], ["W", "8f", 0.2412, 0.0883, 0.7474], ["O", "8f", 0.1187, 0.1877, 0.5963], ["O", "8f", 0.1292, 0.3178, 0.1024], ["O", "8f", 0.1454, 0.4474, 0.5618], ["O", "8f", 0.1419, 0.0502, 0.0563]], "relaxed_in": "r²SCAN", "before_relaxation": {"source": "a measured one from the Crystallography Open Database", "space_group": "C2/c", "cell": {"a": 9.658, "b": 11.65, "c": 4.986, "beta": 91.17}, "sites": [["Cu", "4e", 0, 0.1481, 0.25], ["In", "4e", 0, 0.6614, 0.25], ["W", "8f", 0.2451, 0.0891, 0.7482], ["O", "8f", 0.121, 0.181, 0.591], ["O", "8f", 0.127, 0.311, 0.11], ["O", "8f", 0.146, 0.446, 0.573], ["O", "8f", 0.148, 0.046, 0.05]]}}, "notes_on_the_results": {"notes": ["Through its 6 O, Cu shares edges with 2 In, and corners with 8 W. Through its 6 O, In shares edges with 2 Cu, and corners with 8 W. Through its 6 O, W shares edges with 2 W, and corners with 4 Cu and 4 In.", "The relaxed crystal is itself among the listed phases, one from the Materials Project, and the Materials Project or the COD lists a sample in its space group.", "No lower state came from starting with parallel or opposed spins.", "The band gap is indirect, from a point near k = (0.68, 0, 0.48) to a point near k = (0.13, 0.98, −0.24). The least direct gap lies at a point near k = (0.73, 0, 0.35). Here k is in the reciprocal axes of the conventional cell."]}, "run_times": {"relaxation_and_ground_state": ["The learned potential PET-MAD, first guess at the structure, which DFT may not use (24 atoms): 12 s on 4 vCPUs (Intel Xeon).", "Our DFT code, r²SCAN single point, 3 runs (24 atoms): from 9 s (54 k-points, light settings) to 23 s (36 k-points, spin-polarised) on 4 vCPUs (AMD EPYC), summing to 49 s.", "Our DFT code, r²SCAN single point, 3 runs (24 atoms): from 12 s (144 k-points) to 13 s (54 k-points, spin-polarised, light settings) on 16 vCPUs (AMD EPYC), summing to 38 s.", "Our DFT code, r²SCAN relaxation (24 atoms, 72 k-points, 6 steps): 13 s on 16 vCPUs (AMD EPYC).", "Our DFT code, r²SCAN single point with band energies, 3 runs (24 atoms, 80 k-points): from 11 s (bands at 17 k-points) to 23 s (bands at 156 k-points) on 16 vCPUs (AMD EPYC), summing to 46 s.", "Our DFT code, r²SCAN+SOC single point with band energies (24 atoms, 54 k-points, bands at 14 k-points): 28 s on 16 vCPUs (AMD EPYC).", "Together these used 37 vCPU-minutes."]}}